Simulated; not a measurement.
{"series": "Ions by the loss of Me from MMeCl3, in the gas", "what_changes": "the central atom, M", "about": "These values are gathered from the members' own records, and the series may have further members that aren't given here. A pair of members is compared in the methods that have both. The methods disagree on it if two put it in opposite orders, each by more than any stated margin, and it's otherwise too close to tell if one is within that margin. Signs are counted likewise. A percentage is null where the mean size is within the margin. Agreement between methods doesn't show that they're right.", "quantities": [{"quantity": "the threshold at 0 K of dissociative attachment, with the electron on what is lost, in eV", "methods_and_checks": ["A threshold is the least energy that an electron has to bring for the parts at rest, with no barrier or resonance calculated, and a negative one means that the step gives out energy. Single points in PySCF, in a triple-zeta basis with diffuse functions (quadruple zeta for CCSD(T)), on ωB97X-D3(BJ) structures, with a shared spin–orbit shift and, unless the value is vertical, zero-point energy. A member may never have been made. Each ion has the lowest form that any start reached. Other isomers weren't searched for, and may lie lower. Thresholds of attachment aren't checked against measurements."], "members": [{"member": "e⁻ + TiMeCl3 → TiCl3 + CH3⁻", "ωB97M-V": 2.06, "PBE0-D3(BJ)": 2.24, "r²SCAN-D4": 2.42, "B2GP-PLYP-D3(BJ)": 2.36, "CCSD(T)": 2.31}, {"member": "e⁻ + ZrMeCl3 → ZrCl3 + CH3⁻", "ωB97M-V": 2.95, "PBE0-D3(BJ)": 3.02, "r²SCAN-D4": 2.98, "B2GP-PLYP-D3(BJ)": 3.04, "CCSD(T)": 2.94}, {"member": "e⁻ + HfMeCl3 → HfCl3 + CH3⁻", "ωB97M-V": 3.36, "PBE0-D3(BJ)": 3.39, "r²SCAN-D4": 3.33, "B2GP-PLYP-D3(BJ)": 3.4, "CCSD(T)": 3.28}, {"member": "e⁻ + TaMeCl3 → TaCl3 + CH3⁻", "note": "The methods disagree on the spin of TaCl3: the triplet is lower in PBE0-D3(BJ), by up to 0.03 eV. The relaxed TaCl3 is taken as the singlet in every method. In ωB97M-V, TaCl3 is a mixture of spins (⟨S²⟩ is 0.43, against 0.00 for a pure singlet), and no energy is corrected for that.", "ωB97M-V": 2.74, "PBE0-D3(BJ)": 2.95, "r²SCAN-D4": 2.85, "B2GP-PLYP-D3(BJ)": 2.89, "CCSD(T)": 2.7}, {"member": "e⁻ + MoMeCl3 → MoCl3 + CH3⁻", "ωB97M-V": 2.17, "PBE0-D3(BJ)": 2.34, "r²SCAN-D4": 2.43, "B2GP-PLYP-D3(BJ)": 2.37, "CCSD(T)": 2.19}, {"member": "e⁻ + RuMeCl3 → RuCl3 + CH3⁻", "note": "The methods disagree on the spin of RuMeCl3: the triplet is lower in r²SCAN-D4, by up to 0.02 eV. The relaxed RuMeCl3 is taken as the singlet in every method.", "ωB97M-V": 1.99, "PBE0-D3(BJ)": 2.06, "r²SCAN-D4": 2.06, "B2GP-PLYP-D3(BJ)": 2.24, "CCSD(T)": 2.01}, {"member": "e⁻ + IrMeCl3 → IrCl3 + CH3⁻", "ωB97M-V": 2.18, "PBE0-D3(BJ)": 2.34, "r²SCAN-D4": 2.32, "B2GP-PLYP-D3(BJ)": 2.39, "CCSD(T)": 2.21}, {"member": "e⁻ + SiMeCl3 → SiCl3 + CH3⁻", "ωB97M-V": 4.03, "PBE0-D3(BJ)": 3.94, "r²SCAN-D4": 3.8, "B2GP-PLYP-D3(BJ)": 3.97, "CCSD(T)": 3.97}, {"member": "e⁻ + GeMeCl3 → GeCl3 + CH3⁻", "ωB97M-V": 3.29, "PBE0-D3(BJ)": 3.32, "r²SCAN-D4": 3.19, "B2GP-PLYP-D3(BJ)": 3.38, "CCSD(T)": 3.38}, {"member": "e⁻ + SnMeCl3 → SnCl3 + CH3⁻", "ωB97M-V": 2.86, "PBE0-D3(BJ)": 2.87, "r²SCAN-D4": 2.73, "B2GP-PLYP-D3(BJ)": 2.9, "CCSD(T)": 2.91}], "agreement": {"margin": 0.05, "all methods": {"on_each_member's_sign": {"agree": 10, "disagree": 0}, "on_each_pair's_order": {"agree": 39, "disagree": 4, "too_close_to_tell": 2}}, "PBE0-D3(BJ) against ωB97M-V": {"on_each_member's_sign": {"agree": 10, "disagree": 0}, "on_each_pair's_order": {"agree": 43, "disagree": 1, "too_close_to_tell": 1}, "mean_difference": 0.084, "mean_absolute_difference_as_percent_of_the_mean_size": 3.7, "mean_absolute_difference_in_changes_between_members_as_percent_of_their_mean_size": 14.0}, "r²SCAN-D4 against ωB97M-V": {"on_each_member's_sign": {"agree": 10, "disagree": 0}, "on_each_pair's_order": {"agree": 41, "disagree": 2, "too_close_to_tell": 2}, "mean_difference": 0.048, "mean_absolute_difference_as_percent_of_the_mean_size": 5.3, "mean_absolute_difference_in_changes_between_members_as_percent_of_their_mean_size": 27.3}, "B2GP-PLYP-D3(BJ) against ωB97M-V": {"on_each_member's_sign": {"agree": 10, "disagree": 0}, "on_each_pair's_order": {"agree": 40, "disagree": 0, "too_close_to_tell": 5}, "mean_difference": 0.131, "mean_absolute_difference_as_percent_of_the_mean_size": 5.2, "mean_absolute_difference_in_changes_between_members_as_percent_of_their_mean_size": 16.8}, "CCSD(T) against ωB97M-V": {"on_each_member's_sign": {"agree": 10, "disagree": 0}, "on_each_pair's_order": {"agree": 40, "disagree": 3, "too_close_to_tell": 2}, "mean_difference": 0.027, "mean_absolute_difference_as_percent_of_the_mean_size": 2.4, "mean_absolute_difference_in_changes_between_members_as_percent_of_their_mean_size": 12.9}}}, {"quantity": "the threshold at 0 K of dissociative ionisation, in eV", "methods_and_checks": ["A threshold is the least energy that an electron has to bring for the parts at rest, with no barrier or resonance calculated, and a negative one means that the step gives out energy. Single points in PySCF, in a triple-zeta basis with diffuse functions (quadruple zeta for CCSD(T)), on ωB97X-D3(BJ) structures, with a shared spin–orbit shift and, unless the value is vertical, zero-point energy. A member may never have been made. Each ion has the lowest form that any start reached. Other isomers weren't searched for, and may lie lower. The check that follows covers only the members that are marked as within it. On 16 measured thresholds of dissociative ionisation (of halomethanes, three hydrides and three carbonyls), ωB97M-V is off by a mean of 0.25 eV (2.1%), which passes the limit of 3% that was set beforehand, as do its trends."], "members": [{"member": "e⁻ + TiMeCl3 → TiCl3⁺ + CH3 + 2 e⁻", "ωB97M-V": 11.29, "PBE0-D3(BJ)": 11.14, "r²SCAN-D4": 10.96, "B2GP-PLYP-D3(BJ)": 11.07, "CCSD(T)": 11.22}, {"member": "e⁻ + ZrMeCl3 → ZrCl3⁺ + CH3 + 2 e⁻", "ωB97M-V": 10.89, "PBE0-D3(BJ)": 10.76, "r²SCAN-D4": 10.62, "B2GP-PLYP-D3(BJ)": 10.82, "CCSD(T)": 10.88}, {"member": "e⁻ + HfMeCl3 → HfCl3⁺ + CH3 + 2 e⁻", "ωB97M-V": 11.19, "PBE0-D3(BJ)": 11.06, "r²SCAN-D4": 10.97, "B2GP-PLYP-D3(BJ)": 11.11, "CCSD(T)": 11.14}, {"member": "e⁻ + TaMeCl3 → TaCl3⁺ + CH3 + 2 e⁻", "ωB97M-V": 10.49, "PBE0-D3(BJ)": 10.39, "r²SCAN-D4": 10.21, "B2GP-PLYP-D3(BJ)": 10.34, "CCSD(T)": 10.35}, {"member": "e⁻ + MoMeCl3 → MoCl3⁺ + CH3 + 2 e⁻", "ωB97M-V": 11.33, "PBE0-D3(BJ)": 11.24, "r²SCAN-D4": 11.07, "B2GP-PLYP-D3(BJ)": 11.18, "CCSD(T)": 11.23}, {"member": "e⁻ + RuMeCl3 → RuCl3⁺ + CH3 + 2 e⁻", "note": "The methods disagree on the spin of RuMeCl3: the triplet is lower in r²SCAN-D4, by up to 0.02 eV. The relaxed RuMeCl3 is taken as the singlet in every method.", "ωB97M-V": 11.75, "PBE0-D3(BJ)": 11.47, "r²SCAN-D4": 11.18, "B2GP-PLYP-D3(BJ)": 11.49, "CCSD(T)": 11.57}, {"member": "e⁻ + IrMeCl3 → IrCl3⁺ + CH3 + 2 e⁻", "note": "The quartet of IrCl3⁺ lies too close to its doublet to be sure of its spin.", "ωB97M-V": 11.82, "PBE0-D3(BJ)": 11.64, "r²SCAN-D4": 11.38, "B2GP-PLYP-D3(BJ)": 11.6, "CCSD(T)": 11.69}, {"member": "e⁻ + SiMeCl3 → SiCl3⁺ + CH3 + 2 e⁻", "ωB97M-V": 11.83, "PBE0-D3(BJ)": 11.81, "r²SCAN-D4": 11.65, "B2GP-PLYP-D3(BJ)": 11.76, "CCSD(T)": 11.85}, {"member": "e⁻ + GeMeCl3 → GeCl3⁺ + CH3 + 2 e⁻", "ωB97M-V": 11.83, "PBE0-D3(BJ)": 11.78, "r²SCAN-D4": 11.65, "B2GP-PLYP-D3(BJ)": 11.79, "CCSD(T)": 11.87}, {"member": "e⁻ + SnMeCl3 → SnCl3⁺ + CH3 + 2 e⁻", "ωB97M-V": 11.59, "PBE0-D3(BJ)": 11.5, "r²SCAN-D4": 11.38, "B2GP-PLYP-D3(BJ)": 11.53, "CCSD(T)": 11.6}], "agreement": {"margin": 0.05, "all methods": {"on_each_member's_sign": {"agree": 10, "disagree": 0}, "on_each_pair's_order": {"agree": 38, "disagree": 1, "too_close_to_tell": 6}}, "PBE0-D3(BJ) against ωB97M-V": {"on_each_member's_sign": {"agree": 10, "disagree": 0}, "on_each_pair's_order": {"agree": 40, "disagree": 0, "too_close_to_tell": 5}, "mean_difference": -0.122, "mean_absolute_difference_as_percent_of_the_mean_size": 1.1, "mean_absolute_difference_in_changes_between_members_as_percent_of_their_mean_size": 15.8}, "r²SCAN-D4 against ωB97M-V": {"on_each_member's_sign": {"agree": 10, "disagree": 0}, "on_each_pair's_order": {"agree": 38, "disagree": 1, "too_close_to_tell": 6}, "mean_difference": -0.294, "mean_absolute_difference_as_percent_of_the_mean_size": 2.6, "mean_absolute_difference_in_changes_between_members_as_percent_of_their_mean_size": 26.1}, "B2GP-PLYP-D3(BJ) against ωB97M-V": {"on_each_member's_sign": {"agree": 10, "disagree": 0}, "on_each_pair's_order": {"agree": 39, "disagree": 0, "too_close_to_tell": 6}, "mean_difference": -0.132, "mean_absolute_difference_as_percent_of_the_mean_size": 1.2, "mean_absolute_difference_in_changes_between_members_as_percent_of_their_mean_size": 17.8}, "CCSD(T) against ωB97M-V": {"on_each_member's_sign": {"agree": 10, "disagree": 0}, "on_each_pair's_order": {"agree": 40, "disagree": 0, "too_close_to_tell": 5}, "mean_difference": -0.061, "mean_absolute_difference_as_percent_of_the_mean_size": 0.7, "mean_absolute_difference_in_changes_between_members_as_percent_of_their_mean_size": 17.5}}}, {"quantity": "the threshold at 0 K of dissociative attachment, with the electron on what remains, in eV", "methods_and_checks": ["A threshold is the least energy that an electron has to bring for the parts at rest, with no barrier or resonance calculated, and a negative one means that the step gives out energy. Single points in PySCF, in a triple-zeta basis with diffuse functions (quadruple zeta for CCSD(T)), on ωB97X-D3(BJ) structures, with a shared spin–orbit shift and, unless the value is vertical, zero-point energy. A member may never have been made. Each ion has the lowest form that any start reached. Other isomers weren't searched for, and may lie lower. Thresholds of attachment aren't checked against measurements."], "members": [{"member": "e⁻ + TiMeCl3 → TiCl3⁻ + CH3", "note": "ωB97M-V is 0.48 eV from CCSD(T) for this value, so the main value is unsure. CCSD(T) is unsure, since its triples move it by 0.79 eV for this value.", "ωB97M-V": -0.07, "PBE0-D3(BJ)": 0.13, "r²SCAN-D4": 0.46, "B2GP-PLYP-D3(BJ)": 0.31, "CCSD(T)": 0.41}, {"member": "e⁻ + ZrMeCl3 → ZrCl3⁻ + CH3", "note": "The methods disagree on the spin of ZrCl3⁻: the triplet is lower in PBE0-D3(BJ), by up to 0.02 eV. The relaxed ZrCl3⁻ is taken as the singlet in every method. In the reference determinant of B2GP-PLYP-D3(BJ), ZrCl3⁻ is a mixture of spins (⟨S²⟩ is 0.62, against 0.00 for a pure singlet), which makes B2GP-PLYP-D3(BJ) less sure.", "ωB97M-V": 1.58, "PBE0-D3(BJ)": 1.66, "r²SCAN-D4": 1.56, "B2GP-PLYP-D3(BJ)": 1.69, "CCSD(T)": 1.54}, {"member": "e⁻ + HfMeCl3 → HfCl3⁻ + CH3", "ωB97M-V": 2.07, "PBE0-D3(BJ)": 2.12, "r²SCAN-D4": 2.09, "B2GP-PLYP-D3(BJ)": 2.03, "CCSD(T)": 1.89}, {"member": "e⁻ + TaMeCl3 → TaCl3⁻ + CH3", "note": "The doublet of TaCl3⁻ lies too close to its quartet to be sure of its spin.", "ωB97M-V": 1.52, "PBE0-D3(BJ)": 1.46, "r²SCAN-D4": 1.44, "B2GP-PLYP-D3(BJ)": 1.6, "CCSD(T)": 1.45}, {"member": "e⁻ + MoMeCl3 → MoCl3⁻ + CH3", "ωB97M-V": -0.3, "PBE0-D3(BJ)": -0.13, "r²SCAN-D4": -0.01, "B2GP-PLYP-D3(BJ)": -0.07, "CCSD(T)": -0.24}, {"member": "e⁻ + RuMeCl3 → RuCl3⁻ + CH3", "note": "The methods disagree on the spin of RuMeCl3: the triplet is lower in r²SCAN-D4, by up to 0.02 eV. The relaxed RuMeCl3 is taken as the singlet in every method. CCSD(T) is unsure, since its triples move it by 0.71 eV for this value.", "ωB97M-V": -1.82, "PBE0-D3(BJ)": -1.6, "r²SCAN-D4": -1.45, "B2GP-PLYP-D3(BJ)": -1.47, "CCSD(T)": -1.76}, {"member": "e⁻ + IrMeCl3 → IrCl3⁻ + CH3", "note": "The quartet of IrCl3⁻ lies too close to its doublet to be sure of its spin.", "ωB97M-V": -1.32, "PBE0-D3(BJ)": -1.01, "r²SCAN-D4": -0.91, "B2GP-PLYP-D3(BJ)": -1.02, "CCSD(T)": -1.19}, {"member": "e⁻ + SiMeCl3 → SiCl3⁻ + CH3", "ωB97M-V": 1.05, "PBE0-D3(BJ)": 1.07, "r²SCAN-D4": 0.98, "B2GP-PLYP-D3(BJ)": 1.08, "CCSD(T)": 1.11}, {"member": "e⁻ + GeMeCl3 → GeCl3⁻ + CH3", "ωB97M-V": -0.53, "PBE0-D3(BJ)": -0.49, "r²SCAN-D4": -0.66, "B2GP-PLYP-D3(BJ)": -0.47, "CCSD(T)": -0.42}, {"member": "e⁻ + SnMeCl3 → SnCl3⁻ + CH3", "ωB97M-V": -1.17, "PBE0-D3(BJ)": -1.19, "r²SCAN-D4": -1.37, "B2GP-PLYP-D3(BJ)": -1.28, "CCSD(T)": -1.17}], "agreement": {"margin": 0.05, "all methods": {"on_each_member's_sign": {"agree": 8, "disagree": 1, "too_close_to_tell": 1}, "on_each_pair's_order": {"agree": 44, "disagree": 1}}, "PBE0-D3(BJ) against ωB97M-V": {"on_each_member's_sign": {"agree": 9, "disagree": 1}, "on_each_pair's_order": {"agree": 44, "disagree": 1}, "mean_difference": 0.101, "mean_absolute_difference_as_percent_of_the_mean_size": 10.2, "mean_absolute_difference_in_changes_between_members_as_percent_of_their_mean_size": 8.6}, "r²SCAN-D4 against ωB97M-V": {"on_each_member's_sign": {"agree": 8, "disagree": 1, "too_close_to_tell": 1}, "on_each_pair's_order": {"agree": 44, "disagree": 1}, "mean_difference": 0.112, "mean_absolute_difference_as_percent_of_the_mean_size": 18.5, "mean_absolute_difference_in_changes_between_members_as_percent_of_their_mean_size": 18.6}, "B2GP-PLYP-D3(BJ) against ωB97M-V": {"on_each_member's_sign": {"agree": 9, "disagree": 1}, "on_each_pair's_order": {"agree": 44, "disagree": 1}, "mean_difference": 0.139, "mean_absolute_difference_as_percent_of_the_mean_size": 14.8, "mean_absolute_difference_in_changes_between_members_as_percent_of_their_mean_size": 12.2}, "CCSD(T) against ωB97M-V": {"on_each_member's_sign": {"agree": 9, "disagree": 1}, "on_each_pair's_order": {"agree": 44, "disagree": 0, "too_close_to_tell": 1}, "mean_difference": 0.061, "mean_absolute_difference_as_percent_of_the_mean_size": 10.4, "mean_absolute_difference_in_changes_between_members_as_percent_of_their_mean_size": 11.2}}}]}